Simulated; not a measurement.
{"formula": "Ag2PbO2", "space_group": "C2/c", "property": "Seebeck coefficient against doping and temperature", "of": {"carriers": "holes"}, "method": {"name": "Boltzmann equation at a constant relaxation time, on r²SCAN's bands with spin–orbit coupling", "program": "The DFT code and BoltzTraP2 26.3.1", "known_error": "In our only tests with gaps over 1 eV in r²SCAN, on three oxides and TiCoSb, whose gaps reach 2.2 eV, it fell short of all 14 measured coefficients, typically by a third."}, "notes": ["BoltzTraP2 interpolated the bands from 477 k-points that symmetry leaves distinct, and misses further points near the edges by about 1 meV.", "Each mass is that of one parabolic band with as many holes and the same conductivity or Seebeck coefficient.", "The values without an axis are for grains of all orientations side by side. In so low a symmetry the axes are the conductivity's principal ones, which are found anew at each doping and temperature.", "While one sign of carrier conducts, the coefficient depends on how the relaxation time changes with energy, and not on its length. The second set of values has scattering in proportion to the density of states, which in doped crystals missed measurements by more, nearly always falling short, and sometimes had the wrong sign.", "The highest power factor is sought among the dopings of 10¹⁷ to 10²¹ per cm³ that give the coefficient the carriers' own sign, and leave the Fermi level within 0.5 eV of the gap.", "Doping only moves the Fermi level in the static crystal's bands, which is crude at 10²¹ per cm³. Phonon drag and polarons are left out, and whether the crystal can be so doped or so heated isn't calculated.", "The remaining notes are on the crystal's structure and ground state.", "r²SCAN puts Cu's and Ag's filled d levels too high, so such a compound's gap is typically 0.8 to 1.5 eV too narrow, and can close."], "caution": "Some of these results are doubtful; see the notes after them.", "structure": {"cell": {"a": 9.174, "b": 8.901, "c": 6.084, "beta": 134.66}, "sites": [["Ag", "4a", 0, 0, 0], ["Ag", "4c", 0.25, 0.25, 0], ["Pb", "4e", 0, 0.3811, 0.25], ["O", "8f", 0.1915, 0.4451, 0.1209]], "relaxed_in": "r²SCAN", "starting_structure": "a measured one from the Crystallography Open Database"}, "values": {"net_doping_per_cm3": [1e+18, 1e+19, 1e+20, 1e+21], "seebeck_coefficient_microvolt_per_K": {"300 K": [632, 434, 240, 68], "600 K": [707, 508, 311, 126], "900 K": [752, 555, 358, 167]}, "seebeck_coefficient_with_scattering_by_density_of_states_microvolt_per_K": {"300 K": [583, 386, 199, 42], "600 K": [663, 465, 268, 78], "900 K": [696, 507, 309, 114]}, "seebeck_coefficient_by_axis_microvolt_per_K": {"best conducting": {"300 K": [632, 434, 239, 65], "600 K": [702, 504, 306, 118], "900 K": [744, 546, 348, 155]}, "second": {"300 K": [626, 428, 235, 72], "600 K": [712, 514, 318, 139], "900 K": [768, 571, 374, 189]}, "third": {"300 K": [646, 448, 254, 85], "600 K": [736, 538, 342, 162], "900 K": [788, 594, 397, 208]}}, "conductivity_over_relaxation_time_1e18_per_ohm_m_s": {"300 K": [0.025, 0.25, 2.4, 21], "600 K": [0.021, 0.21, 2.0, 17], "900 K": [0.016, 0.16, 1.6, 14]}, "conductivity_over_relaxation_time_by_axis_1e18_per_ohm_m_s": {"best conducting": {"300 K": [0.056, 0.56, 5.5, 47], "600 K": [0.046, 0.46, 4.5, 38], "900 K": [0.035, 0.35, 3.4, 29]}, "second": {"300 K": [0.014, 0.14, 1.3, 11], "600 K": [0.011, 0.11, 1.1, 9.8], "900 K": [0.0094, 0.094, 0.93, 8.4]}, "third": {"300 K": [0.0048, 0.048, 0.48, 4.8], "600 K": [0.0047, 0.047, 0.47, 4.6], "900 K": [0.0044, 0.044, 0.43, 4.2]}}, "undoped_seebeck_coefficient_microvolt_per_K": {"900 K": -342}, "undoped_seebeck_coefficient_with_scattering_by_density_of_states_microvolt_per_K": {"900 K": -802}, "undoped_seebeck_coefficient_by_axis_microvolt_per_K": {"best conducting": {"900 K": 146}, "second": {"900 K": -575}, "third": {"900 K": -755}}, "undoped_conductivity_over_relaxation_time_1e18_per_ohm_m_s": {"900 K": 0.00078}, "undoped_conductivity_over_relaxation_time_by_axis_1e18_per_ohm_m_s": {"best conducting": {"900 K": 0.00093}, "second": {"900 K": 0.00072}, "third": {"900 K": 0.0007}}, "undoped_carriers_of_each_sign_per_cm3": {"900 K": 1.4e+16}, "fermi_level_below_the_valence_band_top_eV": {"300 K": [-0.13, -0.07, 0.0, 0.11], "600 K": [-0.31, -0.19, -0.07, 0.09], "900 K": [-0.52, -0.34, -0.16, 0.04]}, "conductivity_mass_in_electron_masses": {"300 K": [1.1, 1.1, 1.2, 1.3], "600 K": [1.4, 1.4, 1.4, 1.6], "900 K": [1.7, 1.7, 1.8, 2.0]}, "seebeck_mass_in_electron_masses": {"300 K": [2.9, 2.9, 2.9, 2.3], "600 K": [2.6, 2.6, 2.6, 2.4], "900 K": [2.5, 2.5, 2.5, 2.4]}, "highest_power_factor_over_relaxation_time_1e10_W_per_m_K2_s": {"300 K": 17, "600 K": 30, "900 K": 39}, "doping_at_that_power_factor_per_cm3": {"300 K": 3e+20, "600 K": 5e+20, "900 K": 9e+20}, "seebeck_coefficient_at_that_power_factor_microvolt_per_K": {"300 K": 160, "600 K": 175, "900 K": 179}, "gap_of_these_bands_eV": 1.51}, "ground_state": {"method": "r²SCAN", "program": "dft", "energy_above_hull_meV_per_atom": 0, "magnetic_order": "none"}, "notes_on_the_results": {"notes": ["The bands have a gap of 1.51 eV, against a gap of 1.58 eV without spin–orbit coupling.", "Within 0.3 eV of their top, the valence bands have maxima at a point near k = (0.56, 0, −0.14) (2 valleys) and at the zone-boundary point k = (0.5, 0.5, 0) (2 valleys, 0.22 eV lower). Here k is in the reciprocal axes of the conventional cell. Valleys with a barrier of under 15 meV between them count as one.", "The undoped values hang on the gap, and the coefficient above all on the assumption that electrons and holes have the same relaxation time. At 900 K they hold only for a perfect crystal, since a real one's defects can outnumber so few carriers. At 900 K the coefficient can be tens of μV/K off, since the sums count no state over 18 kT from the Fermi level. At 300 and 600 K the gap is too wide for the sums to give them.", "The remaining notes are on the crystal's structure and ground state.", "Its cell's a ends 6% longer than in the measured structure from which it began, which is beyond the usual error."]}, "run_times": {"this_property": ["r²SCAN+SOC single point with band energies, 3 runs (10 atoms, 60 k-points): from 15 s (bands at 68 k-points) to 30 s (bands at 237 k-points) on 16 vCPUs (AMD EPYC), summing to 75 s.", "BoltzTraP2, band interpolation and Boltzmann transport (10 atoms, 8 bands, 477 irreducible k-points): 11 s on 4 vCPUs (AMD EPYC).", "BoltzTraP2, band interpolation and search for valleys (10 atoms, 8 bands, 477 irreducible k-points): 7 s on 4 vCPUs (AMD EPYC).", "Together these used 21 vCPU-minutes."]}}